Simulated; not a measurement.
{"formula": "Ba3Zn4Sn4", "space_group": "Immm", "property": "optical response and colour of a metal", "method": {"name": "r²SCAN", "program": "dft", "known_error": "In our tests on 21 metals, its reflectance near 633 nm missed the measured one by 4 percentage points in the median, but by 19 to 28 in copper, TiN and AuAl₂, and in an earlier test by 38 in VN."}, "notes": ["The spectrum is that of independent particles, without local fields or spin–orbit coupling. The free electrons' damping isn't calculated, but taken as 0.1 eV. The transitions between bands are smeared by 0.1 eV, and their lifetimes, which would smooth peaks and dips, are left out.", "A reflectance is a flat surface's at normal incidence, and the colour is that of its mirror reflection in daylight. They and ε are means over polarisations. The film is free-standing and has that mean ε, and the sunlight is AM1.5G. The sphere is far smaller than the wavelength, and a value for a range is a mean over photon energy.", "The lowest plasmon is taken as the first energy at which ε₁ rises through zero with an ε₂ under 2, or under 5 if that zero is sharp. The strongest peak of energy loss can lie far higher. Over 8 eV ε₁ often grazes zero, so the plasmon can be many eV wide, and another zero could have counted. Its energy hasn't been tested against measurement."], "values": {"unscreened_plasma_energy_of_free_electrons_eV": 2.48, "least_unscreened_plasma_energy_over_polarisations_eV": 1.14, "polarisation_of_plasmon_and_onset": "along a", "lowest_plasmon_eV": 10.77, "interband_onset_eV": null, "reflectance_percent": {"450 nm": 50, "550 nm": 55, "633 nm": 52, "650 nm": 52}, "permittivity_at_633_nm": {"ε1": 8.0, "ε2": 22}, "interband_ε2": {"0.5 eV": 21, "0.75 eV": 15, "1 eV": 15, "1.25 eV": 18, "1.5 eV": 18, "2 eV": 22, "3 eV": 13, "5 eV": 5.9}, "colour_CIELAB": {"L*": 79, "a*": -3, "b*": 4, "C*": 5}, "sunlight_absorbed_by_an_opaque_piece_percent": 50, "daylight_through_a_10_nm_film_percent": 20, "width_of_hyperbolic_range_eV": 0.2, "absorption_of_a_small_sphere_in_water_um2_per_um3": {"400 to 700 nm": 14, "700 to 1350 nm": 4.6}, "mean_interband_ε2_from_800_to_2500_nm": 17}, "structure": {"cell": {"a": 4.724, "b": 4.947, "c": 27.159}, "sites": [["Ba", "2a", 0, 0, 0], ["Ba", "4j", 0.5, 0, 0.155], ["Zn", "4i", 0, 0, 0.2505], ["Zn", "4j", 0.5, 0, 0.4017], ["Sn", "4i", 0, 0, 0.4463], ["Sn", "4j", 0.5, 0, 0.3027]], "relaxed_in": "r²SCAN", "starting_structure": "a calculated one from the Alexandria database"}, "ground_state": {"method": "r²SCAN", "program": "dft", "energy_above_hull_meV_per_atom": 12, "magnetic_order": "none"}, "notes_on_the_results": {"notes": ["The free electrons' plasma energy is 2.48 eV (3.0 along a, 2.9 along b and 1.1 along c). The plasmon is given for light polarised along a, where the crystal conducts best. That polarisation's ε₁ first rises through zero at 0.80 eV, but with an ε₂ of 19 that is too damped to count as a plasmon. The lowest zero that is sharp, or has little loss, is the plasmon at 10.77 eV.", "Up to 8 eV, the mean ε₂ of the transitions between bands has a local peak of 24 at 2.1 eV. For light polarised along a, the ε₂ of the transitions between bands is already over 1 at 0.3 eV, the lowest energy that is looked at, so no onset is given. A clear window, in which it stays under 1 just above the plasmon, is looked for only where the plasmon lies under 5 eV.", "At 633 nm, depending on the polarisation, it reflects 55% along a, 46% along b and 56% along c, a contrast of 10 points.", "The absorption of a small sphere of it in water has no strong, clear peak between 0.5 and 5 eV, but rises to 89 μm² per μm³ by 5 eV. The sphere's plasmon needs ε₁ near −3.5 and a small ε₂.", "From 0.3 eV, the lowest energy that is looked at, to 0.50 eV the crystal is hyperbolic: ε₁ is negative for one polarisation and positive for another, and in both larger in size than ε₂. The loss matters least at 0.36 eV, where ε is −38 + 52i along a, −49 + 37i along b and 28 + 21i along c. Its upper end is set by the negative ε₁, and just beyond it ε is −20 + 20i along b."]}, "run_times": {"this_property": ["r²SCAN single point with independent-particle optics (11 atoms, 200 k-points, 101 empty bands, k·p interpolation between the k-points): 81 min on 4 vCPUs (AMD EPYC)."]}}